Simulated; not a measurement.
{"formula": "NaZn(SO4)F", "space_group": "C2/c", "property": "electric field gradients and quadrupole couplings", "method": {"name": "r²SCAN", "program": "dft", "known_error": "In our tests on 74 crystals, 83 quadrupole couplings of various elements lay typically 10% from the measured ones, and within 25% four times in five, though small ones can be far off."}, "notes": ["The gradients are for atoms at rest. Vzz is the tensor's principal value of largest size. A coupling is the size of eQVzz/h, for the isotope's tabulated quadrupole moment Q (Stone, IAEA, INDC(NDS)-0833, 2021). A site's number counts its element's sites in the structure's order.", "The remaining notes are on the crystal's structure and ground state.", "The gap in r²SCAN is typically 20 to 30% too narrow, by our tests."], "caution": "Some of these results are doubtful; see the notes after them.", "values": {"sites": {"Na": {"Vzz_1e21_V_per_m2": -1.48, "asymmetry": 0.98, "isotope": "23Na", "quadrupole_coupling_size_MHz": 3.71, "highest_NQR_line_MHz": 2.13}, "Zn": {"Vzz_1e21_V_per_m2": -6.26, "asymmetry": 0.41, "isotope": "67Zn", "quadrupole_coupling_size_MHz": 18.5, "highest_NQR_line_MHz": 5.38}, "S": {"Vzz_1e21_V_per_m2": 0.41, "asymmetry": 0.62, "isotope": "33S", "quadrupole_coupling_size_MHz": 0.69, "highest_NQR_line_MHz": 0.367}, "O1": {"Vzz_1e21_V_per_m2": 14.3, "asymmetry": 0.12, "isotope": "17O", "quadrupole_coupling_size_MHz": 8.87, "highest_NQR_line_MHz": 2.65}, "O2": {"Vzz_1e21_V_per_m2": 14.5, "asymmetry": 0.1, "isotope": "17O", "quadrupole_coupling_size_MHz": 8.95, "highest_NQR_line_MHz": 2.68}, "F": {"Vzz_1e21_V_per_m2": 9.79, "asymmetry": 0.47}}}, "structure": {"cell": {"a": 6.638, "b": 8.617, "c": 7.083, "beta": 114.08}, "sites": [["Na", "4e", 0, 0.3356, 0.25], ["Zn", "4a", 0, 0, 0], ["S", "4e", 0, 0.6799, 0.25], ["O", "8f", 0.1067, 0.2216, 0.6446], ["O", "8f", 0.1654, 0.4218, 0.9054], ["F", "4e", 0, 0.0852, 0.25]], "relaxed_in": "r²SCAN", "starting_structure": "a calculated one from the Materials Project"}, "ground_state": {"method": "r²SCAN", "program": "dft", "energy_above_hull_meV_per_atom": 0, "magnetic_order": "none"}, "notes_on_the_results": {"notes": ["Where the asymmetry is near 1, Vzz's sign and axis say little."]}, "run_times": {"this_property": ["r²SCAN single point with electric field gradients (16 atoms, 245 k-points): 8 s on 16 vCPUs (AMD EPYC)."]}}